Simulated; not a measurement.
{"formula": "BaCaZnP2", "space_group": "Cmc2_1", "property": "quasiparticle band gap", "method": {"name": "G₀W₀ from r²SCAN, without phonons or spin–orbit coupling, but for the values that name the coupling", "program": "dft", "known_error": "In our tests on 44 semiconductors without heavy atoms, none an oxide, G₀W₀ from r²SCAN missed the measured band gap by 0.15 eV on average, and was more often too wide."}, "notes": ["For the gap with spin–orbit coupling, each band edge is moved as the coupling moves it in r²SCAN.", "The DFT code gives the quasiparticle levels, and our own scripts extrapolate them in plane waves and k-points and interpolate them onto a denser mesh of k-points.", "Coordinates of k are in the reciprocal axes of the conventional cell."], "values": {"band_gap_eV": 1.43, "gap_type": "indirect", "valence_top_at": "Γ", "conduction_bottom_at": "zone-boundary point k = (0, 1, 0)", "least_direct_gap_eV": 1.57, "least_direct_gap_at": "zone-boundary point k = (0, 1, 0)", "numerical_error_eV": 0.06, "quasiparticle_weight_at_valence_top": 0.76, "quasiparticle_weight_at_conduction_bottom": 0.78, "gap_between_the_same_states_in_r²SCAN_eV": 0.87, "gap_between_the_same_states_with_bare_exchange_eV": 6.0, "band_gap_with_spin_orbit_eV": 1.42, "least_direct_gap_with_spin_orbit_eV": 1.57}, "structure": {"cell": {"a": 4.205, "b": 16.826, "c": 6.932}, "sites": [["Ba", "4a", 0, 0.2021, 0], ["Ca", "4a", 0, 0.0251, 0.2988], ["Zn", "4a", 0, 0.4114, 0.1404], ["P", "4a", 0, 0.1563, 0.5543], ["P", "4a", 0, 0.446, 0.5078]], "relaxed_in": "r²SCAN+rVV10", "starting_structure": "a calculated one from the Open Quantum Materials Database"}, "ground_state": {"method": "r²SCAN+rVV10", "program": "dft", "energy_above_hull_meV_per_atom": 0, "band_gap_eV": 0.85, "magnetic_order": "none"}, "notes_on_the_results": {"notes": ["G₀W₀ starts from r²SCAN without rVV10, whose gap on this structure is 0.87 eV.", "On 80 k-points, with the screening and the empty bands cut off at 100 eV, G₀W₀'s gap is an unconverged 1.35 eV. Extrapolating the mesh, from 36 and 80 points, changes that by +0.01 eV. Extrapolating the basis, by runs with harder PAW files and cutoffs of up to 260 eV on a coarser mesh, and by a remainder that is fitted to higher cutoffs in small cells, changes it by +0.06 eV. The numerical error is about ±0.06 eV, mostly from the basis.", "Spin–orbit coupling changes r²SCAN's gap by under 0.02 eV."]}, "run_times": {"this_property": ["G₀W₀@r²SCAN quasiparticle energies with their ground state, 3 runs (10 atoms): from 20 s (36 k-points, 599 bands, 100 eV screening cutoff) to 69 s (80 k-points, 599 bands, 100 eV screening cutoff) on 16 vCPUs (AMD EPYC), summing to 2.0 min.", "G₀W₀@r²SCAN quasiparticle energies with their ground state, 3 runs (10 atoms, 4 k-points): from 19 s (599 bands, 100 eV screening cutoff) to 68 s (1,230 bands, 165 eV screening cutoff) on 4 vCPUs (Intel Xeon), summing to 1.9 min.", "r²SCAN+rVV10 single point with band energies, 2 runs (10 atoms, 135 k-points): 13 s (bands at 1 k-point) and 29 s (bands at 17 k-points) on 4 vCPUs.", "r²SCAN single point, 2 runs (10 atoms): 11 s (48 k-points) and 21 s (162 k-points) on 4 vCPUs (AMD EPYC).", "r²SCAN single point with band energies (10 atoms, 135 k-points, bands at 99 k-points): 15 s on 16 vCPUs (AMD EPYC).", "r²SCAN single point with band energies (10 atoms, 135 k-points, bands at 8 k-points): 18 s on 4 vCPUs (AMD EPYC).", "r²SCAN+SOC single point with band energies (10 atoms, 60 k-points, with a search for the band edges over many further k-points): 13 s on 16 vCPUs (AMD EPYC).", "r²SCAN single point with band energies (10 atoms, 135 k-points, bands at 1 k-point): 11 s on 4 vCPUs (AMD EPYC).", "Together these used 54 vCPU-minutes."]}}